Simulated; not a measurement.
{"material": "amorphous N₄₀Cu₃₂Ta₂₈", "family": "amorphous metals", "design": {"base": "Ta", "second": "N", "second_percent": 40, "third": "Cu", "third_percent": 32, "fourth": null, "fourth_percent": 0}, "nominal_atomic_percent": {"Cu": 32.0, "N": 40.0, "Ta": 28.0}, "method": "One cell of this glass, which learned potentials quenched from the melt and DFT then relaxed. One cell's values scatter about the glass's. Where there is nitrogen, springs keep its atoms from pairing while a cell is hot, so a real melt might lose that nitrogen as gas. So fast a quench leaves more disorder than a real glass has, and the composition may really crystallise or unmix. VASP then calculated the cells in r²SCAN at one k-point, without spin. A cell counts as relaxed if no force is over 0.15 eV/Å. For the moduli, our DFT code relaxed the atoms of this cell further, to a tolerance of 0.01 eV/Å, in r²SCAN at one k-point, at VASP's volume and with spin treated as in VASP. Atoms moved by up to 0.17 Å, so the moduli are of a slightly different structure from the other values'. Our DFT code then relaxed the atoms again under each of six strains, at ±1%. A cell gives no moduli if an atom then moves by over 0.15 Å. One k-point is coarse for a metal, so a finer mesh could move the moduli either way. The moduli are Voigt's averages, an upper bound. Neighbours are counted within the mean of their solid-angle shells (but within 0.4 Å of the sum of their covalent radii for a pair with N), and their means are over the atoms. The mean bond length averages each kind of bond's median. The formation energy is from the elements' crystals and molecules, whose runs had their own cutoff and k-meshes, with no correction.", "check_against_measurements": {"summary": "Against measurements on amorphous metals, this method's mean error, and its root-mean-square error in a change, were: density 3% high and 9% (31 cases); Young's modulus 9% low and 17% (58 cases, and 2 with no value). Over amorphous materials of all sorts, they were 1% high and 2% for 50 bond lengths, and 1% high and 13% for 53 coordination numbers. No formation energy or thermal conductivity was compared. Magnetisations were compared almost only for alloys rich in Fe, Co and Ni. The spins start parallel, so a dilute alloy can keep a moment here and really be no ferromagnet, as Co₄₅Y₅₅ did, with 0.12 T. Moduli for which DFT relaxed the atoms under strain, as here, weren't compared with measurements. In those that were, a learned potential proposed how the atoms shift, which relaxes them less fully, and so gives stiffer values. So this record's method is probably further below measured moduli, on average, than that comparison shows.", "properties": {"density": {"bar": "missed, with an error in a change of 9%, against a bar of 5.5% and 80% for predicting no change", "least_change_taken_as_resolved": "10%"}, "Young's modulus": {"bar": "unchecked", "least_change_taken_as_resolved": "22%"}}}, "caution": "Some of these results are doubtful; see the notes after them.", "atoms_in_the_cell": {"Cu": 32, "N": 40, "Ta": 28}, "density_g_per_cm3": 9.759, "youngs_modulus_gpa": 111.658, "mean_coordination": 7.58, "mean_bond_length_angstrom": 2.462, "formation_energy_ev_per_atom": -0.505, "bulk_modulus_gpa": 134.255, "shear_modulus_gpa": 41.009, "failures": [], "structure_from_the_learned_potential": {"cubic_cell_side_angstrom": 10.958, "positions_angstrom": {"Cu": [[3.482, 3.286, 0.653], [9.758, 7.636, 10.022], [2.66, 4.947, 3.388], [6.074, 4.777, 10.776], [2.038, 9.488, 10.877], [3.366, 7.499, 0.538], [3.585, 1.154, 3.176], [4.094, 8.484, 4.959], [10.251, 6.345, 1.067], [4.442, 3.44, 2.837], [4.343, 5.49, 1.424], [5.049, 2.217, 4.818], [4.244, 7.065, 7.39], [2.911, 0.166, 9.077], [1.887, 5.293, 1.017], [4.67, 1.517, 10.407], [1.281, 7.72, 1.839], [5.647, 7.424, 2.091], [3.568, 4.008, 5.432], [1.868, 2.86, 2.368], [2.254, 8.278, 6.727], [3.325, 7.155, 3.053], [1.854, 8.795, 4.235], [3.074, 6.374, 5.413], [6.774, 5.215, 2.084], [3.176, 8.522, 9.111], [1.293, 7.248, 10.15], [5.062, 5.513, 4.05], [0.737, 9.537, 8.812], [7.782, 6.619, 0.322], [2.826, 0.807, 0.809], [4.529, 10.047, 10.712]], "N": [[10.324, 1.296, 10.905], [6.895, 1.712, 4.493], [0.45, 8.895, 6.93], [7.738, 4.486, 7.817], [7.744, 9.512, 3.714], [0.188, 5.942, 6.342], [0.073, 4.441, 0.823], [8.052, 3.469, 2.204], [9.014, 10.795, 6.147], [6.802, 10.617, 7.591], [5.628, 9.471, 5.429], [0.41, 0.598, 7.988], [10.714, 1.942, 2.618], [9.405, 9.603, 9.632], [9.283, 9.61, 1.564], [5.46, 5.9, 8.678], [5.382, 9.396, 2.453], [6.475, 9.362, 10.714], [1.001, 4.212, 3.978], [8.946, 2.726, 5.788], [5.074, 8.641, 8.525], [6.487, 4.816, 5.21], [6.072, 2.538, 7.555], [0.138, 9.859, 4.197], [10.575, 7.105, 2.827], [6.91, 0.561, 1.939], [0.718, 1.335, 5.161], [9.421, 4.724, 4.568], [8.561, 1.547, 8.348], [1.57, 5.412, 9.227], [9.596, 6.171, 8.475], [6.359, 2.645, 10.733], [1.255, 10.373, 1.434], [7.928, 8.064, 7.43], [9.138, 3.561, 10.136], [10.89, 3.665, 7.998], [2.401, 3.037, 6.723], [9.244, 7.866, 5.19], [3.582, 0.545, 7.129], [3.775, 3.3, 9.687]], "Ta": [[10.339, 1.875, 8.97], [9.778, 3.025, 1.044], [0.969, 0.351, 3.114], [9.676, 8.756, 3.444], [7.271, 9.677, 1.569], [6.128, 10.868, 3.923], [5.813, 4.621, 7.042], [7.709, 9.302, 5.745], [2.666, 1.435, 5.644], [10.633, 2.84, 4.364], [6.446, 2.378, 1.669], [5.552, 7.485, 10.139], [10.625, 5.006, 9.782], [0.002, 5.841, 4.314], [4.963, 10.027, 7.183], [10.468, 10.32, 0.221], [3.512, 9.611, 2.246], [3.593, 5.223, 9.449], [9.501, 4.522, 6.781], [7.675, 3.604, 4.321], [7.551, 6.445, 8.483], [10.897, 10.697, 6.275], [7.58, 9.377, 9.039], [7.535, 1.296, 6.44], [7.479, 2.952, 9.139], [1.613, 4.769, 7.298], [4.066, 2.542, 7.917], [9.994, 7.554, 6.971]]}}, "structure_relaxed_by_dft": {"cubic_cell_side_angstrom": 10.923, "positions_angstrom": {"Cu": [[3.47, 3.292, 0.605], [9.668, 7.607, 9.992], [2.554, 5.164, 3.291], [6.063, 4.744, 10.705], [2.067, 9.521, 10.853], [3.329, 7.515, 0.55], [3.717, 1.242, 2.987], [4.114, 8.341, 5.065], [10.285, 6.402, 1.035], [4.407, 3.621, 2.824], [4.308, 5.513, 1.328], [5.051, 2.322, 4.746], [4.193, 7.005, 7.357], [2.965, 0.1, 8.978], [1.835, 5.174, 0.914], [4.628, 1.528, 10.308], [1.388, 7.546, 2.042], [5.745, 7.417, 2.101], [3.477, 3.998, 5.258], [1.993, 2.941, 2.513], [2.288, 8.386, 6.732], [3.494, 7.238, 3.066], [1.935, 8.916, 4.289], [2.938, 6.342, 5.431], [6.682, 5.171, 2.109], [3.203, 8.465, 9.106], [1.216, 7.294, 10.196], [5.044, 5.617, 4.077], [0.822, 9.493, 8.777], [7.757, 6.574, 0.356], [2.757, 0.885, 0.738], [4.491, 10.04, 10.707]], "N": [[10.274, 1.247, 10.879], [6.859, 1.714, 4.428], [0.439, 8.82, 6.946], [7.68, 4.479, 7.771], [7.733, 9.472, 3.698], [0.306, 5.912, 6.34], [0.022, 4.378, 0.857], [7.959, 3.523, 2.199], [9.003, 10.73, 6.114], [6.742, 10.544, 7.478], [5.628, 9.419, 5.344], [0.409, 0.554, 8.013], [10.424, 1.871, 2.698], [9.294, 9.56, 9.65], [9.32, 9.586, 1.603], [5.392, 5.839, 8.654], [5.397, 9.355, 2.396], [6.403, 9.395, 10.657], [0.945, 4.236, 3.846], [8.926, 2.718, 5.807], [5.133, 8.53, 8.481], [6.448, 4.855, 5.176], [5.995, 2.526, 7.522], [0.148, 9.835, 4.178], [10.549, 7.085, 2.813], [6.948, 0.575, 1.875], [0.73, 1.336, 5.172], [9.357, 4.708, 4.562], [8.455, 1.43, 8.364], [1.563, 5.437, 9.28], [9.552, 6.116, 8.494], [6.284, 2.665, 10.687], [1.369, 10.445, 1.45], [7.92, 8.027, 7.434], [9.071, 3.503, 10.096], [10.873, 3.611, 8.053], [2.352, 2.967, 6.514], [9.213, 7.798, 5.181], [3.583, 0.522, 7.063], [3.633, 3.218, 9.537]], "Ta": [[10.241, 1.835, 8.95], [9.676, 2.974, 1.045], [0.88, 0.426, 3.094], [9.66, 8.736, 3.444], [7.29, 9.649, 1.495], [6.166, 10.811, 3.87], [5.72, 4.614, 6.976], [7.665, 9.251, 5.733], [2.737, 1.289, 5.421], [10.608, 2.837, 4.398], [6.38, 2.372, 1.67], [5.573, 7.441, 10.171], [10.596, 4.938, 9.801], [10.862, 5.843, 4.323], [4.874, 9.897, 7.12], [10.451, 10.241, 0.188], [3.518, 9.659, 2.268], [3.529, 5.168, 9.464], [9.486, 4.478, 6.807], [7.647, 3.607, 4.305], [7.484, 6.371, 8.476], [10.89, 10.639, 6.282], [7.481, 9.362, 8.968], [7.53, 1.215, 6.393], [7.384, 2.911, 9.044], [1.605, 4.634, 7.269], [3.965, 2.504, 7.753], [9.97, 7.447, 6.943]]}}, "notes_on_the_results": {"known_limit": "A later test found that the cells of amorphous N₄₀Cu₃₂Ta₂₈ have partly unmixed. On average, Cu is 55% of the atoms in a cell's richer half and 10% in the other, where a random mix would give about 40% and 24%. The means over the cells may therefore depend on their size, and needn't be a uniform film's."}, "run_times": ["tight r²SCAN relaxation in our DFT code, 6 runs (100 atoms): 41 to 127 s each on 16 vCPUs (AMD EPYC, Intel Xeon).", "r²SCAN relaxations in our DFT code at a strain of each sign, 17 runs (100 atoms): 69 to 270 s each on 16 vCPUs (AMD EPYC)."]}